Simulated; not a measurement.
{"formula": "CoGa", "space_group": "Pm-3m", "property": "dilute substitutional solute", "of": {"solute": "Si"}, "method": {"name": "r²SCAN supercell, relaxed in a fixed cell and corrected for its strain", "program": "dft", "known_error": "In pure non-magnetic metals, plain r²SCAN missed 22 measured heats of solution by 0.13 eV on average and up to 0.5, 32 changes of volume by 0.6 Å³ and up to 3.8, with transition metals' the worst, and 18 bindings with a vacancy by 0.07 eV and up to 0.2, and all three heats at saturation were 0.3 to 0.7 eV too high; no compound was checked; no magnet was checked in this functional."}, "notes": ["One atom of Si took the place of one of Ga or Co in an antiferromagnetic supercell of 64 atoms that repeats every 9.9 Å, and the atoms were relaxed in the fixed cell. Each of two unlike sites was calculated.", "The remaining notes are on the crystal's structure and ground state.", "r²SCAN can give a metal moments that are too large, or that the real one lacks, and can choose the wrong order."], "caution": "The crystal's structure or ground state is in some doubt; see the notes after the results.", "structure": {"cell": {"a": 2.856}, "sites": [["Co", "1a", 0, 0, 0], ["Ga", "1b", 0.5, 0.5, 0.5]], "relaxed_in": "r²SCAN", "starting_structure": "a measured one from the Crystallography Open Database"}, "values": {"replaces": "Ga", "heat_of_solution_from_its_element_eV": -0.91, "chemical_potential_of_the_replaced_atom_for_that_heat_from_its_element_eV": -0.38, "heat_of_solution_at_saturation_eV": 0.05, "change_of_volume_Å3_per_solute_atom": -2.3}, "ground_state": {"method": "r²SCAN", "program": "dft", "energy_above_hull_meV_per_atom": 0, "magnetic_order": "antiferromagnetic"}, "notes_on_the_results": {"notes": ["Its heat of solution on Ga is −0.91 eV, counted from Si (space group Fd-3m), so dissolving it gives off heat. That is for the growth of the host that favours the solute most, with a chemical potential, counted from the element at 0 K, of −0.38 eV for Ga, in equilibrium with elemental Co. The heat would be 2.07 eV on Co, in the growth that favours each. So those differences needn't be site preferences. The Si prefers the site of Ga to that of Co by 3.12 eV where the host is grown poorest in Ga, and the site of Ga to that of Co by 2.84 eV where it is poorest in Co. At saturation the heat on Ga is 0.05 eV, with chemical potentials, counted from the elements at 0 K, of −0.81 eV for Si and −0.23 eV for Ga, in equilibrium with solid CoSi from the Materials Project. The higher the heat at saturation, the less dissolves.", "With the Si on Ga, relaxing moves the nearest atoms: 8 Co by 0.07 Å inwards; 6 Ga by 0.02 Å outwards. The Si stays on the site, and as nearest neighbours has 8 Co at 2.40 Å and 6 Ga at 2.83 to 2.90 Å. By the cell's stress and the host's bulk modulus, each atom of Si would shrink the crystal by 2.3 Å³, or 20% of a mean atom's volume. The Si has next to no moment.", "On Co the Si would change the volume by +7.8 Å³, and has 8 Ga at 2.57 Å and 6 Co at 2.64 to 2.84 Å.", "No site between the atoms was calculated. Each cell was relaxed again after the Si had been pushed 0.3 Å off its place, so that no symmetry could hold it. That gained no more than 0.02 eV. A lower form may still have been missed. Zero-point motion and the entropy of vibrations are left out.", "The remaining notes are on the crystal's structure and ground state.", "In its magnetic order, a distortion strains the crystal by up to 1.9%, which is averaged out in the structure that is given."]}, "run_times": {"this_property": ["Choice of a supercell: 3 s on 16 vCPUs (Intel Xeon).", "r²SCAN single point (4 atoms, 3,072 k-points, spin-polarised): 13 s on 4 vCPUs (AMD EPYC).", "r²SCAN single point, 2 runs (4 atoms, 3,072 k-points, spin-polarised): 9 to 15 s each on 4 vCPUs (AMD EPYC).", "r²SCAN single point, 2 runs (64 atoms, 192 k-points, spin-polarised): 2.5 to 3.3 min each on 16 vCPUs (AMD EPYC).", "r²SCAN relaxation in a fixed cell, 6 runs (64 atoms, 3×3×3 k-mesh, spin-polarised): from 47 s (4 steps) to 4.1 min (5 steps) on 16 vCPUs (AMD EPYC), summing to 12 min.", "Together these used 4.8 vCPU-hours.", "Its runs, timed or not, include those on the perfect crystal, but not any shared ones behind its elements' energies and its competing phases."]}}